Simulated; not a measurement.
{"formula": "YZnGe", "space_group": "P6_3/mmc", "property": "surface energy and work function", "of": {"face": "(1 0 -1 4)", "termination": "Zn, with Ge at 0.12 Å, Ge at 0.34 Å, Zn at 0.46 Å and 4 Y at 0.68 Å beneath it as cut"}, "method": {"name": "r²SCAN on a slab", "program": "dft", "known_error": "In our r²SCAN tests, work functions were 0.2 eV too low on average and up to 0.7 (37 faces of 16 crystals), and five elements' mean surface energies within 21% of measurement; compounds' are untested."}, "notes": ["The surface stress is rough: in our test on one face of a metal, it went from 0.8 to 1.9 N/m with the mesh and the thickness.", "The cut breaks 13.3 Y–Ge (3.03 to 3.24 Å), 13.3 Y–Zn (2.93 to 3.36 Å) and 4.4 Zn–Ge (2.47 Å) bonds per nm², for the two new faces together.", "The slab is bare and stoichiometric. A learned potential (PET-OMat) chose its cut and starting positions, from which r²SCAN relaxed it. A reconstruction may have been missed, and no other thickness was tried."], "caution": "The crystal's structure or ground state is in some doubt; see the notes after the results.", "values": {"surface_energy_J_per_m2": 1.19, "work_function_eV": 3.95, "tensile_surface_stress_averaged_over_directions_N_per_m": 1.1, "outer_atoms_move_out_from_slab_middle_A": {"Zn": -0.25}}, "structure": {"cell": {"a": 4.189, "c": 15.889}, "sites": [["Y", "2a", 0, 0, 0], ["Y", "2b", 0, 0, 0.25], ["Zn", "4f", "1/3", "2/3", 0.1464], ["Ge", "4f", "1/3", "2/3", 0.6146]], "relaxed_in": "r²SCAN", "starting_structure": "a calculated one from the Materials Project", "slab": {"atoms": 48, "thickness_A": 10.7, "surface_cell": {"a": 4.19, "b": 21.52, "gamma": 90.0}}}, "ground_state": {"method": "r²SCAN", "program": "dft", "energy_above_hull_meV_per_atom": 0, "magnetic_order": "none"}, "notes_on_the_results": {"notes": ["The remaining notes are on the crystal's structure and ground state.", "Learned potentials relaxed some other structures of this formula and put them higher, and DFT didn't calculate them, so one may still be lower."]}, "run_times": {"this_property": ["The learned potential PET-OMat, first guess at the structure, which DFT may not use (12 atoms): 8 s on 4 vCPUs (AMD EPYC).", "The learned potential PET-OMat, screening and relaxations of candidate slabs, 3 runs (at most 112 atoms): from 41 s (1 face) to 3.8 min (14 faces) on 16 vCPUs, summing to 5.9 min.", "r²SCAN relaxation in a fixed cell (48 atoms, 18 k-points, cell with vacuum, 6 steps): 88 s on 16 vCPUs (AMD EPYC).", "r²SCAN single point, 3 runs: from 14 s (12 atoms, 845 k-points) to 6.6 min (48 atoms, 39 k-points, cell with vacuum) on 4 vCPUs (Intel Xeon), summing to 9.5 min.", "r²SCAN relaxation in a fixed cell, 4 runs (cell with vacuum): from 36 s (12 atoms, 81 k-points, 4 steps) to 2.0 min (36 atoms, 27 k-points, 8 steps) on 16 vCPUs (Intel Xeon), summing to 5.3 min.", "r²SCAN single point (12 atoms, 169 k-points, cell with vacuum): 43 s on 4 vCPUs (Intel Xeon).", "r²SCAN single point, 5 runs: from 23 s (24 atoms, 520 k-points) to 1.8 min (36 atoms, 52 k-points, cell with vacuum) on 16 vCPUs, summing to 5.0 min.", "Together these used 5.4 vCPU-hours.", "These runs were for 5 cuts of its faces together."]}}